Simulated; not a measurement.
{"formula": "Pb4V2O4(Se2O5)(SeO3)4", "space_group": "Fdd2", "property": "relaxed structure and ground state", "method": {"name": "r²SCAN+D3", "program": "dft", "in_general": "The crystal is relaxed with density functional theory in a plane-wave PAW code, using r²SCAN+D3, with spin. That is r²SCAN, a meta-GGA functional, with the D3(BJ) correction for dispersion forces. DFT starts from a learned potential's guess (PET-MAD or PET-OMat) where that lies near the starting structure, and from the starting structure too where the guess goes far. A few collinear magnetic orders are tried wherever a moment survives, and the relaxation keeps the starting symmetry unless such an order lowers it. All this is at 0 K, for perfectly ordered crystals, without zero-point energy, spin–orbit coupling or a Hubbard U. D3 adds an attraction between pairs of atoms, whose strength goes by their elements and their numbers of neighbours. It is used with Becke–Johnson damping and without its three-body term. D4 has one, but its pair terms differ too, since they depend on charges and have other fitted numbers. In the binding between layers, chains or molecules, that difference outweighed the triples in about half of 38 crystals that we compared. For some elements the pairs' strength can change abruptly with the number of neighbours, which put steps of up to 75 meV per atom in the energies of their measured crystals as we scaled the cells. Such steps turned up with Cr, Mn, Fe, Co, Ni, Ge, Mo, Tc, Ru, Pd, In, Sn, W, Re, Tl and Pb, though seldom with some of them.", "caveats": ["Spin–orbit coupling, which is left out, may narrow this gap. In our tests on 186 insulators with lead, pooled over methods from PBE and r²SCAN to hybrids and G₀W₀, it took 0.3 eV off the gap in the median, and up to 1.4."]}, "notes": ["The dispersion term of r²SCAN+D3 can change abruptly with an atom's number of neighbours. As we scaled measured crystals' cells, this put steps of up to 6 meV per atom in the energies of some with Pb. We didn't check this crystal or its elements' references for such a step. One could make its cell and energy wrong."], "values": {"volume_Å3_per_atom": 14.86, "density_g_per_cm3": 5.89, "formation_energy_eV_per_atom": -1.373, "band_gap_eV": 2.5, "least_direct_gap_eV": 2.52, "magnetic_order": "none"}, "structure": {"cell": {"a": 12.265, "b": 24.684, "c": 12.956}, "sites": [["Pb", "16b", 0.1065, 0.2119, 0], ["Pb", "16b", 0.1183, 0.1315, 0.7208], ["V", "16b", 0.1098, 0.1324, 0.2569], ["Se", "16b", 0.0981, 0.0585, 0.9623], ["Se", "16b", 0.1079, 0.4511, 0.7259], ["Se", "16b", 0.118, 0.031, 0.5052], ["O", "8a", 0, 0, 0.442], ["O", "16b", 0.015, 0.4274, 0.5365], ["O", "16b", 0.0272, 0.4053, 0.7918], ["O", "16b", 0.046, 0.2098, 0.5654], ["O", "16b", 0.0474, 0.057, 0.8405], ["O", "16b", 0.0573, 0.0579, 0.61], ["O", "16b", 0.0625, 0.1684, 0.1611], ["O", "16b", 0.0672, 0.2271, 0.8029], ["O", "16b", 0.0709, 0.1567, 0.3967], ["O", "16b", 0.0729, 0.3297, 0.462], ["O", "16b", 0.0845, 0.369, 0.2083]], "relaxed_in": "r²SCAN+D3", "starting_structure": "a measured one from the Crystallography Open Database", "before_relaxation": {"space_group": "Fdd2", "cell": {"a": 12.215, "b": 25.029, "c": 13.015}, "sites": [["Pb", "16b", 0.1076, 0.2117, 0], ["Pb", "16b", 0.1216, 0.1295, 0.722], ["V", "16b", 0.1074, 0.1321, 0.2568], ["Se", "16b", 0.0979, 0.0598, 0.9608], ["Se", "16b", 0.1096, 0.4501, 0.7256], ["Se", "16b", 0.118, 0.0287, 0.5089], ["O", "8a", 0, 0, 0.4459], ["O", "16b", 0.0154, 0.427, 0.5333], ["O", "16b", 0.0303, 0.4059, 0.7921], ["O", "16b", 0.0435, 0.2107, 0.5601], ["O", "16b", 0.0477, 0.0562, 0.8403], ["O", "16b", 0.0582, 0.0557, 0.6135], ["O", "16b", 0.0593, 0.1678, 0.1602], ["O", "16b", 0.0693, 0.2258, 0.8046], ["O", "16b", 0.0697, 0.1571, 0.3961], ["O", "16b", 0.0772, 0.3317, 0.4604], ["O", "16b", 0.0874, 0.3697, 0.2046]]}}, "measured": ["Measured at an unlisted temperature: a = 12.215 Å, b = 25.029 Å and c = 13.015 Å (Yeon et al., Inorganic Chemistry, 2011; COD 4327891). The relaxed volume is 1.4% smaller. In the measured cell, the relaxed fractional coordinates put every atom within 0.08 Å of its measured place."], "notes_on_the_results": {"notes": ["Relaxed Pb₄V₂O₄(Se₂O₅)(SeO₃)₄: space group Fdd2, 66 atoms in the primitive cell, 14.86 Å³ per atom, 5.89 g/cm³", "Neighbours: Pb1 has 7 O at 2.41 to 2.88 Å [2 more O at 3.10 to 3.17 Å]. Pb2 has 7 O at 2.43 to 2.93 Å [1 more O at 3.15 Å]. V has 5 O (2 at 1.63 to 1.65 and 3 at 1.93 to 1.97 Å, the nearest two 110° apart). Se1, Se2 and Se3 have 3 O at 1.67 to 1.83 Å [SeO₃ trigonal pyramid]. O1 has 2 Se at 1.83 Å (127° apart). O2 has 1 Se at 1.72 Å and 1 V at 1.93 Å (Se–O–V 130°). O3 and O9 have 1 Se at 1.73 to 1.74 Å, 1 V at 1.97 Å (Se–O–V 128 to 133°) and 1 Pb at 2.71 to 2.83 Å. O4 and O8 have 1 Se at 1.67 Å and 2 Pb at 2.63 to 2.93 Å. O5 has 1 Se at 1.70 Å and 3 Pb (1 at 2.56, 1 at 2.66 and 1 at 2.88 Å). O6 has 1 Se at 1.69 Å and 1 Pb at 2.43 Å (Se–O–Pb 129°). O7 and O10 have 1 V at 1.63 to 1.65 Å and 1 Pb at 2.41 to 2.48 Å (V–O–Pb 135 to 145°). O11 has 1 Se at 1.71 Å and 2 Pb at 2.46 and 2.49 Å. The shortest Pb–V distance is 3.82 Å and Pb–Pb 3.97 Å.", "DFT ends in this structure both from the starting structure and from a learned potential's guess.", "Formation energy: −1.373 eV per atom, from fcc Pb (space group Fm-3m), bcc V (space group Im-3m), trigonal Se (space group P3_121) and O₂ molecules.", "Magnetism: no moments survive from a start with parallel spins.", "Band gap (r²SCAN+D3): 2.50 eV, indirect, from Γ to a point near k = (0.6, 0, 0). The least direct gap is 2.52 eV, at Γ. Spin–orbit coupling, which is left out, may narrow this gap. In our tests on 186 insulators with lead, pooled over methods from PBE and r²SCAN to hybrids and G₀W₀, it took 0.3 eV off the gap in the median, and up to 1.4. Here k is in the reciprocal axes of the conventional cell."]}, "run_times": {"this_calculation": ["The learned potential PET-OMat, first guess at the structure, which DFT may not use (66 atoms): 19 s on 4 vCPUs (Intel Xeon).", "r²SCAN+D3 single point, 3 runs (66 atoms): from 29 s (9 k-points, spin-polarised) to 77 s (45 k-points) on 16 vCPUs, summing to 2.5 min.", "r²SCAN+D3 relaxation, 2 runs (66 atoms, 9 k-points, 10 steps): 47 s to 2.2 min each on 16 vCPUs.", "r²SCAN+D3 single point with band energies, 3 runs (66 atoms, 9 k-points): from 31 s (bands at 11 k-points) to 77 s (bands at 42 k-points) on 16 vCPUs, summing to 2.5 min.", "s-dftd3, D3 dispersion energies at several volumes (66 atoms): 1 s on 4 vCPUs (Intel Xeon).", "Together these used 2.2 vCPU-hours."]}}